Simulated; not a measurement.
{"formula": "TlY2F7", "space_group": "Cmmm", "property": "effective masses", "method": {"name": "r²SCAN without spin–orbit coupling or phonons, as the bare bands' conductivity masses, averaged over each edge's carriers at 300 K", "program": "The DFT code and BoltzTraP2 26.3.1"}, "notes": ["A carrier's mass is the harmonic mean over directions.", "The distance to the next band is the least at one k-point, among the states within 0.1 eV of the edge.", "Spin–orbit coupling on its heavy atoms can change the masses markedly.", "Coordinates of k are in the reciprocal axes of the conventional cell.", "The remaining notes are on the crystal's structure and ground state.", "The gap of a halide in r²SCAN is typically 25 to 35% too narrow, by our tests.", "With spin–orbit coupling a gap in r²SCAN is usually too narrow, so it needn't be nearer the real one than the gap without."], "caution": "Some of these results are doubtful; see the notes after them.", "structure": {"cell": {"a": 7.008, "b": 11.289, "c": 4.347}, "sites": [["Tl", "2a", 0, 0, 0], ["Y", "4j", 0, 0.3067, 0.5], ["F", "2c", 0.5, 0, 0.5], ["F", "4i", 0, 0.2925, 0], ["F", "8q", 0.1891, 0.1446, 0.5]], "relaxed_in": "r²SCAN", "starting_structure": "a calculated one, made by putting other elements into a structure from the Materials Project or the Crystallography Open Database and relaxing it with the learned potential PET-OMat"}, "values": {"electron_mass_mₑ": 1.1, "electron_masses_by_direction_mₑ": {"along a": 0.84, "along c": 0.96, "along b": 2.3}, "electron_density_of_states_mass_mₑ": 1.8, "effective_density_of_conduction_states_at_300_K_per_cm3": 6e+19, "conduction_bottom_at": "zone-boundary point k = (0.5, 0.5, 0)", "distance_to_the_next_conduction_band_eV": 0.7, "hole_mass_mₑ": 6.7, "hole_masses_by_direction_mₑ": {"along b": 4.9, "along c": 6.2, "along a": 12}, "hole_density_of_states_mass_mₑ": 6.4, "effective_density_of_valence_states_at_300_K_per_cm3": 4.1e+20, "valence_top_at": "zone-boundary point k = (0, 1, 0.5)", "distance_to_the_next_valence_band_eV": 0.7}, "ground_state": {"method": "r²SCAN", "program": "dft", "energy_above_hull_meV_per_atom": 37, "magnetic_order": "none"}, "notes_on_the_results": {"on_the_method": {"known_error": "We have no test on bands as narrow as its holes', whose masses depend strongly on the functional, and whose real carriers often hop as small polarons."}}, "run_times": {"this_property": ["r²SCAN single point with band energies (10 atoms, 48 k-points, bands at 60 k-points): 14 s on 4 vCPUs (Intel Xeon).", "r²SCAN single point with band energies, 4 runs (10 atoms, 48 k-points): from 5 s (bands at 272 k-points) to 9 s (bands at 320 k-points) on 16 vCPUs, summing to 26 s.", "BoltzTraP2, band interpolation and Boltzmann transport (10 atoms, 3 bands, 503 irreducible k-points): 4 s on 4 vCPUs (AMD EPYC).", "Together these used 8.1 vCPU-minutes."]}}